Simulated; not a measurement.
{"formula": "Sc4RuInGa2", "space_group": "R-3m", "property": "electric field gradients and quadrupole couplings", "method": {"name": "r²SCAN", "program": "dft", "known_error": "In our tests on 74 crystals, 83 quadrupole couplings of various elements lay typically 10% from the measured ones, and within 25% four times in five, though small ones can be far off."}, "notes": ["The gradients are for atoms at rest. Vzz is the tensor's principal value of largest size. A coupling is the size of eQVzz/h, for the isotope's tabulated quadrupole moment Q (Stone, IAEA, INDC(NDS)-0833, 2021). A site's number counts its element's sites in the structure's order.", "Spin–orbit coupling is left out, which can move the gradients at and beside In. In our tests it moved some heavy elements' by next to nothing, and Bi's in Bi₂Se₃ by over half."], "caution": "Some of these results are doubtful; see the notes after them.", "structure": {"cell": {"a": 4.752, "c": 23.169}, "sites": [["Sc", "6c", 0, 0, 0.1174], ["Sc", "6c", 0, 0, 0.3702], ["Ru", "3a", 0, 0, 0], ["In", "3b", 0, 0, 0.5], ["Ga", "6c", 0, 0, 0.2499]], "relaxed_in": "r²SCAN", "starting_structure": "a calculated one from the Alexandria database"}, "values": {"sites": {"Sc1": {"Vzz_1e21_V_per_m2": -1.15, "asymmetry": 0.0, "isotope": "45Sc", "quadrupole_coupling_size_MHz": 6.1, "highest_NQR_line_MHz": 1.31}, "Sc2": {"Vzz_1e21_V_per_m2": 2.08, "asymmetry": 0.0, "isotope": "45Sc", "quadrupole_coupling_size_MHz": 11.1, "highest_NQR_line_MHz": 2.37}, "Ru": {"Vzz_1e21_V_per_m2": 5.85, "asymmetry": 0.0, "isotope": "101Ru", "quadrupole_coupling_size_MHz": 65.1, "highest_NQR_line_MHz": 19.5}, "In": {"Vzz_1e21_V_per_m2": -4.69, "asymmetry": 0.0, "isotope": "115In", "quadrupole_coupling_size_MHz": 87.5, "highest_NQR_line_MHz": 14.6}, "Ga": {"Vzz_1e21_V_per_m2": 1.55, "asymmetry": 0.0, "Vzz_axis": "along c (towards a neighbouring Sc)", "isotope": "69Ga", "quadrupole_coupling_size_MHz": 6.41, "highest_NQR_line_MHz": 3.2}}}, "ground_state": {"method": "r²SCAN", "program": "dft", "energy_above_hull_meV_per_atom": 57, "magnetic_order": "none"}, "notes_on_the_results": {"notes": ["By Löwdin's projections, Ga's p orbital along the axis of Vzz holds 0.86 electrons, and the two across it 0.89 each on average. These counts move charge from anions to cations, so they compare only between sites with like neighbours, and to about 0.03 electron. In our tests an imbalance of under 0.2 electron followed the gradient poorly.", "At Sc1, Sc2, Ru and In, a coarser mesh of k-points may change the gradient by up to a quarter, or by 0.04 × 10²¹ V/m² where it is small."]}, "run_times": {"this_property": ["r²SCAN single point with electric field gradients, 2 runs (8 atoms): 5 s (1,323 k-points) and 17 s (2,916 k-points) on 16 vCPUs (AMD EPYC).", "r²SCAN single point (8 atoms, 784 k-points): 21 s on 4 vCPUs (AMD EPYC).", "Together these used 7.3 vCPU-minutes."]}}